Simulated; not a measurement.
{"formula": "ScMn3Rh4", "space_group": "Im-3m", "property": "magnetic ground state among collinear orders", "method": {"name": "r²SCAN", "program": "dft", "known_error": "On metals of V to Ni other than oxides and halides in our tests, it told rightly whether a magnet has a net moment or is an antiferromagnet in 82 of 96, made strong magnets' net moments 14% too large on average, and gave moments to 13 of 22 that have no magnetic order. Its competing phases and elements may have used any of our builds. Put on one zero, their energies agreed within 0.13 meV per atom in nine of ten, but about one magnetic run in fifty ended in another state."}, "notes": ["The moments are spins alone, and a site's is that within a sphere whose radius is about 0.4 of its atom's shortest bond.", "The polarisation is averaged over about 0.1 eV.", "Moments that are too large can reverse the polarisation's sign, as they do in iron.", "In our tests r²SCAN made most magnetic metals' net moments too large, a few by over half. A weak moment can be several times too large, and even a large one may not be real.", "r²SCAN's large moments on Mn made several metals' volumes over 5% too large in our tests."], "caution": "Some of these results are doubtful; see the notes after them.", "values": {"magnetic_order": "ferromagnetic", "kind_of_order_is_decided_in_this_method": true, "net_moment_μB_per_formula_unit": 12.96, "magnetisation_T": 1.3, "site_moments_μB": {"Sc": -0.18, "Mn": 3.82, "Rh": 0.47}, "spin_polarisation_at_fermi_level_percent": 49, "list_of_orders": [{"order": "parallel spins", "energy_meV_per_magnetic_atom": 0}, {"order": "spins opposed in half of the Mn–Mn pairs at 3.07 Å and half at 4.34 Å", "energy_meV_per_magnetic_atom": 26}, {"order": "spins opposed in 1/3 of the Mn–Mn pairs at 3.07 Å and half at 4.34 Å", "energy_meV_per_magnetic_atom": 36}, {"order": "spins opposed in 2/3 of the Mn–Mn pairs at 3.07 Å and 2/3 at 4.34 Å", "energy_meV_per_magnetic_atom": 56}, {"order": "spins opposed in all of the Mn–Mn pairs at 3.07 Å and none at 4.34 Å", "energy_meV_per_magnetic_atom": 126}]}, "structure": {"cell": {"a": 6.143}, "sites": [["Sc", "2a", 0, 0, 0], ["Mn", "6b", 0, 0.5, 0.5], ["Rh", "8c", 0.25, 0.25, 0.25]], "relaxed_in": "r²SCAN", "starting_structure": "a calculated one from the Alexandria database"}, "ground_state": {"method": "r²SCAN", "program": "dft", "energy_above_hull_meV_per_atom": 0}, "notes_on_the_results": {"notes": ["By their coarse meshes of k-points, the list's energies can be several meV off.", "This is the lowest state found from seven collinear starts. The list's distances and energies, per Mn, are from rougher runs with fewer k-points, on the structure relaxed from parallel spins. With the two compared states relaxed and with the full k-points, the best other state of short period (spins opposed in 1/3 of the pairs at 3.07 Å and half at 4.34 Å) lies 30 meV per Mn higher. An order that turns over less often, as with two layers up and two down, or unevenly, as with one spin in four, lies closer to parallel spins, at +26 meV per Mn in the rougher runs, but isn't counted as the best other state. The list leaves out further states, from +121 up."]}}